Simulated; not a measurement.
{"material": "amorphous In₀.₅Ta₀.₅O₁.₇₁N₀.₁₉ on 4H-SiC", "family": "amorphous insulators on GaN and silicon carbide", "design": {"channel": "4H-SiC", "host": "In", "guest": "Ta", "share": 0.5, "nitrogen": 0.1}, "what": "one cell of amorphous In₀.₅Ta₀.₅O₁.₇₁N₀.₁₉", "formula": "In18Ta18N6O63", "method": "Quenched from the melt with the learned potential PET-MAD, which also gave the vibrations, and relaxed with its cell in r²SCAN (our DFT code). The gap with vibrations is from one snapshot, so its difference from the gap at rest is noisy. A gap is at Γ. It passes over one filled level for every 20 anions, and up to as many empty ones that are spread over fewer than ten atoms. The optical permittivity is from r²SCAN in VASP.", "check_against_measurements": {"summary": "Barriers for holes were compared with 18 photoemission values from three groups, mostly of simple oxides on GaN. A change of insulator within one group's values was 0.63 eV off, against 1.03 eV for predicting no change, but among the metal oxides alone it was hardly better than predicting no change. Barriers for electrons failed the same check (1.6 eV off, no better than no change), and oxynitrides, the interface's own dipole and the other properties are unchecked.", "properties": {"barrier for holes": {"bar": "missed, with an error in a change of 0.63 eV, where 0.5 was allowed and predicting no change gives 1.03", "least_change_taken_as_resolved": "0.65 eV"}}, "failed": {"barrier for electrons": "an error in a change of 1.63 eV, against a bar of 0.50 and 1.60 for predicting no change"}}, "caveats": ["By our own rule, a cell is partly crystallised if its cations' strongest Bragg peak is over half a perfect crystal's. Glassy ones have 0.15 to 0.4 of it, and some lie between.", "The hybrid's gaps of these glasses can miss those of real films by about 2 eV either way. Silica's is 9.9 eV against a measured 8.9 (Afanas'ev and Stesmans, 2000), and MgO's barriers on GaN are 2.3 eV for holes and 0.1 for electrons, against a measured 1.2 and 2.8 (Supardan and colleagues, 2019)."], "caution": "Some of these results are doubtful; see the notes after them.", "quench_ps": 14.4, "partly_crystallised": false, "density_g_cm3": 7.141, "optical_permittivity_zz": 4.173, "gap_ev": {"r2scan": 2.797, "hse06": 3.75, "dielectric_dependent_pbe0": 4.4, "dielectric_dependent_pbe0_with_vibrations": 4.3}, "cations": {"In": {"anions_around": 5.444, "median_bond_angstrom": 2.171}, "Ta": {"anions_around": 5.722, "median_bond_angstrom": 1.988}}, "largest_force_left_ev_angstrom": 0.062, "structure_from_learned_potential": {"lattice_angstrom": [[11.427, 0.0, 0.0], [0.0, 11.427, 0.0], [0.0, 0.0, 11.427]], "sites_fractional": [["O", 0.5195, 0.2922, 0.8268], ["O", 0.2277, 0.2174, 0.0637], ["O", 0.8205, 0.7635, 0.0204], ["O", 0.5519, 0.3912, 0.5554], ["O", 0.7507, 0.9566, 0.6074], ["O", 0.5404, 0.2897, 0.0707], ["In", 0.1225, 0.3048, 0.2018], ["In", 0.3385, 0.1006, 0.9966], ["Ta", 0.1513, 0.9672, 0.4949], ["In", 0.9524, 0.0933, 0.2934], ["In", 0.5882, 0.6597, 0.3149], ["In", 0.5905, 0.0726, 0.6248], ["Ta", 0.1633, 0.2705, 0.499], ["N", 0.123, 0.7947, 0.4948], ["O", 0.9444, 0.8345, 0.7826], ["O", 0.2624, 0.9692, 0.8805], ["In", 0.9607, 0.4253, 0.6781], ["N", 0.5711, 0.5642, 0.1566], ["O", 0.3431, 0.8774, 0.0988], ["Ta", 0.1653, 0.3094, 0.9139], ["O", 0.0591, 0.7103, 0.1831], ["O", 0.1526, 0.954, 0.6737], ["Ta", 0.5139, 0.5525, 0.5851], ["In", 0.0621, 0.9801, 0.8336], ["O", 0.4322, 0.4918, 0.7194], ["O", 0.4302, 0.1736, 0.6483], ["O", 0.4643, 0.5673, 0.4211], ["O", 0.5279, 0.0086, 0.4525], ["O", 0.8773, 0.9976, 0.9276], ["Ta", 0.2615, 0.821, 0.9758], ["Ta", 0.9198, 0.1419, 0.0108], ["In", 0.9486, 0.8437, 0.109], ["O", 0.7134, 0.5741, 0.9323], ["Ta", 0.3913, 0.3136, 0.7338], ["O", 0.9966, 0.0198, 0.4718], ["O", 0.2414, 0.5704, 0.2127], ["N", 0.7104, 0.2012, 0.5616], ["O", 0.956, 0.0211, 0.1299], ["In", 0.0126, 0.7275, 0.3617], ["O", 0.2221, 0.651, 0.9831], ["O", 0.2358, 0.9734, 0.3486], ["N", 0.9113, 0.6002, 0.6863], ["O", 0.0586, 0.1575, 0.916], ["Ta", 0.8011, 0.9564, 0.7708], ["O", 0.0976, 0.8632, 0.9852], ["O", 0.0441, 0.3698, 0.8299], ["O", 0.2836, 0.2033, 0.8263], ["In", 0.8881, 0.1479, 0.5672], ["O", 0.5884, 0.7968, 0.0443], ["O", 0.4203, 0.4016, 0.2622], ["In", 0.0318, 0.7395, 0.6546], ["O", 0.9891, 0.5994, 0.971], ["O", 0.4243, 0.6941, 0.6196], ["Ta", 0.7994, 0.6135, 0.5264], ["O", 0.8898, 0.761, 0.5299], ["O", 0.843, 0.3357, 0.3738], ["O", 0.7003, 0.7358, 0.4331], ["N", 0.5038, 0.0303, 0.9822], ["O", 0.6809, 0.0657, 0.8028], ["O", 0.2441, 0.5748, 0.4779], ["In", 0.852, 0.6746, 0.8526], ["O", 0.7861, 0.2203, 0.9713], ["O", 0.3877, 0.758, 0.8762], ["O", 0.7075, 0.5171, 0.395], ["O", 0.4852, 0.9516, 0.7148], ["O", 0.7438, 0.3961, 0.1726], ["Ta", 0.7003, 0.3428, 0.4798], ["Ta", 0.3988, 0.9233, 0.3714], ["Ta", 0.0962, 0.5781, 0.0844], ["Ta", 0.6923, 0.6547, 0.0674], ["O", 0.3292, 0.9088, 0.5369], ["O", 0.7934, 0.0687, 0.3787], ["In", 0.6212, 0.1081, 0.3263], ["Ta", 0.3144, 0.5038, 0.3351], ["O", 0.9242, 0.5726, 0.4077], ["In", 0.3091, 0.5974, 0.814], ["O", 0.1473, 0.4144, 0.0461], ["In", 0.6145, 0.182, 0.9363], ["O", 0.9627, 0.2342, 0.1454], ["O", 0.0061, 0.472, 0.204], ["O", 0.7989, 0.6186, 0.1976], ["In", 0.5419, 0.8667, 0.8603], ["O", 0.9136, 0.8634, 0.2959], ["O", 0.5219, 0.8345, 0.2758], ["In", 0.3225, 0.0269, 0.7], ["N", 0.0178, 0.2871, 0.5736], ["O", 0.3468, 0.7613, 0.3796], ["O", 0.2063, 0.6896, 0.6963], ["O", 0.61, 0.2882, 0.3303], ["O", 0.4413, 0.0361, 0.2427], ["O", 0.6561, 0.6141, 0.6261], ["Ta", 0.5748, 0.3907, 0.1881], ["O", 0.2824, 0.4153, 0.8489], ["O", 0.2706, 0.3461, 0.6002], ["O", 0.7121, 0.8164, 0.8125], ["Ta", 0.8525, 0.4708, 0.2736], ["Ta", 0.2837, 0.7239, 0.5331], ["In", 0.7955, 0.8929, 0.4384], ["O", 0.9305, 0.0591, 0.7187], ["O", 0.6673, 0.0151, 0.1719], ["O", 0.2073, 0.3778, 0.3603], ["O", 0.2203, 0.1215, 0.5426], ["O", 0.798, 0.4392, 0.5809], ["O", 0.096, 0.1941, 0.3451], ["Ta", 0.5337, 0.9361, 0.1306]]}, "structure_after_r2scan": {"lattice_angstrom": [[11.439, -0.134, -0.057], [-0.134, 11.473, 0.061], [-0.057, 0.061, 11.37]], "sites_fractional": [["O", 0.5288, 0.2966, 0.8229], ["O", 0.231, 0.2201, 0.0661], ["O", 0.8202, 0.7599, 0.0167], ["O", 0.5488, 0.3929, 0.5602], ["O", 0.7545, 0.9623, 0.6047], ["O", 0.5315, 0.2876, 0.0673], ["In", 0.1239, 0.3014, 0.2032], ["In", 0.3443, 0.107, 0.0006], ["Ta", 0.1539, 0.9637, 0.4973], ["In", 0.9685, 0.0727, 0.2917], ["In", 0.5893, 0.6605, 0.3116], ["In", 0.5878, 0.0721, 0.6259], ["Ta", 0.1616, 0.2663, 0.5022], ["N", 0.1248, 0.7896, 0.4944], ["O", 0.9386, 0.8353, 0.7824], ["O", 0.2676, 0.9734, 0.8847], ["In", 0.9633, 0.4255, 0.6744], ["N", 0.5639, 0.5646, 0.1526], ["O", 0.3464, 0.8667, 0.0989], ["Ta", 0.171, 0.312, 0.9143], ["O", 0.0553, 0.7082, 0.1786], ["O", 0.1537, 0.9384, 0.6782], ["Ta", 0.5147, 0.5561, 0.5844], ["In", 0.0628, 0.9816, 0.8333], ["O", 0.4317, 0.4939, 0.7178], ["O", 0.43, 0.1726, 0.6522], ["O", 0.4643, 0.568, 0.4192], ["O", 0.5268, 0.0138, 0.4483], ["O", 0.8756, 0.997, 0.9308], ["Ta", 0.2628, 0.8193, 0.9732], ["Ta", 0.9243, 0.141, 0.012], ["In", 0.9512, 0.8427, 0.1004], ["O", 0.7014, 0.5782, 0.9273], ["Ta", 0.3966, 0.315, 0.734], ["O", 0.9984, 0.0085, 0.4771], ["O", 0.2352, 0.5703, 0.2141], ["N", 0.7035, 0.1976, 0.5484], ["O", 0.9792, 0.017, 0.1232], ["In", 0.0155, 0.7288, 0.3577], ["O", 0.2172, 0.6491, 0.9808], ["O", 0.2331, 0.9704, 0.3499], ["N", 0.9142, 0.5999, 0.6853], ["O", 0.059, 0.1622, 0.9146], ["Ta", 0.8016, 0.9575, 0.7713], ["O", 0.0983, 0.859, 0.9771], ["O", 0.0551, 0.3752, 0.8245], ["O", 0.2886, 0.2064, 0.8303], ["In", 0.8836, 0.1427, 0.56], ["O", 0.5903, 0.8028, 0.0483], ["O", 0.4117, 0.4013, 0.2594], ["In", 0.0353, 0.7445, 0.6587], ["O", 0.9819, 0.5949, 0.9682], ["O", 0.4289, 0.6955, 0.6188], ["Ta", 0.801, 0.6155, 0.5277], ["O", 0.8913, 0.7624, 0.5325], ["O", 0.8338, 0.342, 0.3737], ["O", 0.7028, 0.736, 0.4327], ["N", 0.5069, 0.032, 0.9835], ["O", 0.6832, 0.068, 0.8005], ["O", 0.2476, 0.5723, 0.4807], ["In", 0.8472, 0.6721, 0.8486], ["O", 0.7897, 0.2178, 0.9748], ["O", 0.3874, 0.76, 0.8747], ["O", 0.7018, 0.5192, 0.3968], ["O", 0.4843, 0.9491, 0.7142], ["O", 0.7342, 0.4008, 0.1692], ["Ta", 0.6943, 0.3483, 0.4811], ["Ta", 0.3982, 0.9234, 0.3703], ["Ta", 0.0903, 0.5757, 0.0817], ["Ta", 0.6851, 0.6575, 0.0631], ["O", 0.3302, 0.9086, 0.5379], ["O", 0.8094, 0.0703, 0.3804], ["In", 0.6389, 0.1186, 0.3413], ["Ta", 0.311, 0.5036, 0.3352], ["O", 0.92, 0.5764, 0.4048], ["In", 0.3125, 0.5966, 0.8165], ["O", 0.1418, 0.4127, 0.0475], ["In", 0.6181, 0.1838, 0.9352], ["O", 0.9624, 0.2268, 0.1523], ["O", 0.9969, 0.4715, 0.2009], ["O", 0.7886, 0.6233, 0.1991], ["In", 0.5424, 0.8718, 0.8643], ["O", 0.9177, 0.8675, 0.2927], ["O", 0.524, 0.8365, 0.2798], ["In", 0.323, 0.0245, 0.7037], ["N", 0.015, 0.2847, 0.5717], ["O", 0.3441, 0.762, 0.3791], ["O", 0.208, 0.6841, 0.6961], ["O", 0.6014, 0.2942, 0.33], ["O", 0.4289, 0.03, 0.2355], ["O", 0.6596, 0.6136, 0.6278], ["Ta", 0.5652, 0.3905, 0.1841], ["O", 0.2934, 0.4155, 0.8556], ["O", 0.2731, 0.3427, 0.5998], ["O", 0.7078, 0.8192, 0.81], ["Ta", 0.8455, 0.4744, 0.2713], ["Ta", 0.2851, 0.722, 0.5348], ["In", 0.8007, 0.8919, 0.4391], ["O", 0.9333, 0.061, 0.7184], ["O", 0.663, 0.0269, 0.1843], ["O", 0.1997, 0.3797, 0.3634], ["O", 0.2139, 0.1175, 0.555], ["O", 0.7967, 0.4385, 0.5827], ["O", 0.105, 0.1854, 0.3481], ["Ta", 0.5327, 0.9416, 0.1358]]}, "notes_on_the_results": {"known_limit": "Against 12 measured cases on GaN and SiC, ten of this method's conduction edges were within about 0.8 eV, as often high as low. MgO's was about 3 eV too low, and that of an oxide of Al and Ti 1.5 eV too high. So a change in the barrier for electrons between insulators was no better than predicting none. "}, "run_times": ["r²SCAN and HSE06 on the channel's crystal in our DFT code (8 atoms): 8 s on 16 vCPUs (Intel Xeon).", "melt, quench and vibrations of the glass with PET-MAD, 6 runs (105 atoms): 2,092 to 3,277 s each on 4 vCPUs (AMD EPYC).", "r²SCAN relaxation of the glass in our DFT code, 6 runs (105 atoms): 277 to 630 s each on 16 vCPUs (AMD EPYC, Intel Xeon).", "levels of the glass in our DFT code, once with HSE06 and twice with dielectric-dependent PBE0, 6 runs (105 atoms): 252 to 620 s each on 16 vCPUs (AMD EPYC, Intel Xeon).", "melt and quench of the insulator on the channel with PET-MAD, 10 runs (278 atoms): 960 to 1,869 s each on 16 vCPUs (AMD EPYC, Intel Xeon).", "r²SCAN relaxation of the stack in our DFT code, 10 runs (374 atoms): 170 to 599 s each on 16 vCPUs (AMD EPYC, Intel Xeon)."]}